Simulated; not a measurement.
{"series": "infrared bands: recombinative desorption, as the top layers change (reaction: H* + H* → H₂(g); crystal: Ge; face: (001)-2×1; cover of the other sites: H; site: two neighbouring top atoms that aren't dimerised, of which only the first reacts)", "what_changes": "the top layers", "about": "These values are gathered from the members' own records, and the series may have further members that aren't given here. A pair of members is compared in the methods that have both. The methods disagree on it if two put it in opposite orders, each by more than any stated margin, and it's otherwise too close to tell if one is within that margin. Signs are counted likewise. A percentage is null where the mean size is within the margin. Agreement between methods doesn't show that they're right.", "quantities": [{"quantity": "the harmonic wavenumber of the mean A–H stretch of AH, after the step, in cm⁻¹", "methods_and_checks": ["Plane-wave PAW DFT on slabs in VASP 6.6.1, with each method's force constants at its own minimum, for the atoms around the named group alone. In the quantity's name, M stands for an added group's central atom, A for one of the face's own atoms other than C, N, O or a chalcogen, and Hal for a halogen. A mean is over r²SCAN+rVV10's modes of that motion, by our code's assignment, whatever their phase or intensity, so neither it nor a highest mode need be where a member's band peaks. The other methods' modes are matched to those. Anharmonicity, which these values lack, lowers a stretch of H by about 4%, or more if it's hydrogen-bonded. Against 31 measured bands of groups on semiconductors, r²SCAN+rVV10's wavenumbers (with anharmonicity for stretches of H, and otherwise harmonic) are a median 0.6% off, or 12 cm⁻¹, with 12 too high. 30 are within 6%, and the worst is 7% off. Of 23 differences of 20 cm⁻¹ or more between like bands, 23 have the right sign, and their median error is 30%. That passed our marks, which were a median of 2.5%, nine in ten within 6%, four signs in five, and differences to 50%."], "members": [{"member": "the crystal's own, with both atoms from the first of two neighbouring top atoms that aren't dimerised (GeH–H and GeH–H)", "note": "Here it's the mean Ge–H stretch of GeH on two Ge.", "r²SCAN+rVV10": 2061.0, "rev-vdW-DF2": 1964.0, "PBEsol": 1994.0}, {"member": "with its top layer of Si, with both atoms from the first of two neighbouring top atoms that aren't dimerised (SiH–H and SiH–H)", "note": "Here it's the mean Si–H stretch of SiH on two Ge.", "r²SCAN+rVV10": 2165.0, "rev-vdW-DF2": 2078.0, "PBEsol": 2094.0}], "agreement": {"margin": 10.0, "all methods": {"on_each_member's_sign": {"agree": 2, "disagree": 0}, "on_each_pair's_order": {"agree": 1, "disagree": 0}}, "rev-vdW-DF2 against r²SCAN+rVV10": {"on_each_member's_sign": {"agree": 2, "disagree": 0}, "on_each_pair's_order": {"agree": 1, "disagree": 0}, "mean_difference": -92.0, "mean_absolute_difference_as_percent_of_the_mean_size": 4.4, "mean_absolute_difference_in_changes_between_members_as_percent_of_their_mean_size": 9.6}, "PBEsol against r²SCAN+rVV10": {"on_each_member's_sign": {"agree": 2, "disagree": 0}, "on_each_pair's_order": {"agree": 1, "disagree": 0}, "mean_difference": -69.0, "mean_absolute_difference_as_percent_of_the_mean_size": 3.3, "mean_absolute_difference_in_changes_between_members_as_percent_of_their_mean_size": 3.8}}}]}